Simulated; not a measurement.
{"formula": "BaPtF", "space_group": "R-3m", "property": "band gap", "method": {"name": "HSE06, without phonons or spin–orbit coupling, but for the values that name the coupling", "program": "dft", "known_error": "We have no test on such crystals, and in our tests on nine compounds of Pd, Pt or Ir without moments, none an oxide, fluoride or chloride, HSE06 missed the measured gap by 0.3 eV on average, either way."}, "notes": ["The change that spin–orbit coupling makes to the gap is from HSE06 made self-consistent with it.", "Coordinates of k are in the reciprocal axes of the conventional cell."], "structure": {"cell": {"a": 4.382, "c": 25.036}, "sites": [["Ba", "6c", 0, 0, 0.0934], ["Pt", "6c", 0, 0, 0.3346], ["F", "6c", 0, 0, 0.2007]], "relaxed_in": "r²SCAN", "starting_structure": "a calculated one from the Alexandria database"}, "values": {"band_gap_eV": 0.79, "gap_type": "indirect", "valence_top_at": "zone-boundary point k = (0.5, 0, 0.5)", "conduction_bottom_at": "zone-boundary point k = (0, 0, 1.5)", "least_direct_gap_eV": 1.58, "least_direct_gap_at": "zone-boundary point k = (0.5, 0, 0.5)", "band_gap_with_spin_orbit_eV": 0.73, "least_direct_gap_with_spin_orbit_eV": 1.24}, "ground_state": {"method": "r²SCAN", "program": "dft", "energy_above_hull_meV_per_atom": 66, "band_gap_eV": 0.54, "band_gap_with_spin_orbit_eV": 0.49, "magnetic_order": "none"}, "run_times": {"this_property": ["HSE06 single point with band energies, 2 runs (6 atoms): 8 s (32 k-points, bands at 1 k-point) and 17 s (108 k-points, bands at 4 k-points) on 16 vCPUs (AMD EPYC).", "HSE06 single point (6 atoms, 108 k-points): 11 s on 16 vCPUs (AMD EPYC).", "HSE06+SOC single point with band energies (6 atoms, 32 k-points, bands at 1 k-point): 32 s on 16 vCPUs (AMD EPYC).", "Together these used 18 vCPU-minutes."]}}